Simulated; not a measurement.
{"formula": "SrAuZn2Al", "space_group": "Imm2", "property": "relaxed structure and formation energy", "method": {"name": "r²SCAN", "program": "our DFT code", "known_error": "On alloys and other crystals with few anions or none in our tests, it missed measured formation enthalpies by 0.05 eV per atom and volumes by 1.5% on average. Its competing phases and elements may have used any of our builds. Put on one zero, their energies agreed within 0.13 meV per atom in nine of ten, but about one magnetic run in fifty ended in another state."}, "notes": ["A learned potential took the relaxation's first steps, and DFT finished it. No distortion of lower symmetry was looked for, except any that an order of spins or orbitals brings, so the crystal may be unstable against one.", "The values with spin–orbit coupling rest on a further run, with no atom moved. All the others leave it out. In our tests on six compounds, our DFT code and VASP differed by 0.01 eV per atom on average in the coupling's effect on the formation energy.", "The hull is built from a list of measured and predicted phases of these elements, in the same method. Most of those were relaxed by a learned potential and then loosely by DFT, which in a few left the potential's cell as it was.", "In our tests the cohesive energies of 22 transition metals missed by 0.4 eV per atom on average, and a compound carries its elements' errors in proportion.", "The states at the Fermi level are averaged over about 0.1 eV.", "A label such as Zn1 counts that element's sites, in the structure's order.", "The formation energy is relative to fcc Sr (ferromagnetic in r²SCAN, unlike the real metal; the moments lower that metal by about 8 meV per Sr atom), fcc Au, hcp Zn and fcc Al.", "Our list of phases has no other structure of this formula, so none was compared."], "structure": {"cell": {"a": 4.308, "b": 4.355, "c": 11.076}, "sites": [["Sr", "2a", 0, 0, 0], ["Au", "2a", 0, 0, 0.3805], ["Zn", "2a", 0, 0, 0.6193], ["Zn", "2b", 0, 0.5, 0.244], ["Al", "2b", 0, 0.5, 0.7503]], "relaxed_in": "r²SCAN", "before_relaxation": {"source": "a calculated one from the Alexandria database", "space_group": "Imm2", "cell": {"a": 4.245, "b": 4.405, "c": 11.443}, "sites": [["Sr", "2a", 0, 0, 0], ["Au", "2a", 0, 0, 0.3829], ["Zn", "2a", 0, 0, 0.6167], ["Zn", "2b", 0, 0.5, 0.2473], ["Al", "2b", 0, 0.5, 0.7493]]}}, "values": {"formation_energy_eV_per_atom": -0.455, "energy_above_hull_meV_per_atom": 31, "cohesive_energy_eV_per_atom": 2.81, "band_gap_eV": 0.0, "states_at_fermi_level_per_eV_per_atom": 0.49, "unenhanced_sommerfeld_coefficient_mJ_per_K2_per_mol_of_atoms": 1.16, "density_g_per_cm3": 7.07, "volume_Å3_per_atom": 20.78, "magnetic_order": "none", "formation_energy_with_spin_orbit_eV_per_atom": -0.467, "band_gap_with_spin_orbit_eV": 0.0, "states_at_fermi_level_with_spin_orbit_per_eV_per_atom": 0.49, "dimensions_of_bonding": 3, "is_polar": true, "nearest_neighbours_Å": {"Zn–Zn": 2.56, "Au–Al": 2.59, "Sr–Zn": 3.34}, "neighbours": {"Sr": "8 Zn (4 at 3.34, 2 at 3.47 and 2 at 3.56 Å), 4 Au at 3.34 Å and 4 Al (2 at 3.51 and 2 at 3.52 Å)", "Au": "2 Al at 2.59 Å, 3 Zn (1 at 2.64 and 2 at 2.65 Å) and 4 Sr at 3.34 Å", "Zn1": "2 Zn at 2.56 Å, 2 Al at 2.62 Å, 1 Au at 2.64 Å and 4 Sr at 3.34 Å", "Zn2": "2 Zn at 2.56 Å, 2 Au at 2.65 Å, 4 Al at 3.06 Å and 4 Sr (2 at 3.47 and 2 at 3.56 Å) [distorted cuboctahedron]", "Al": "2 Au at 2.59 Å, 6 Zn (2 at 2.62 and 4 at 3.06 Å) and 4 Sr (2 at 3.51 and 2 at 3.52 Å) [distorted cuboctahedron]"}, "lowest_mixture_of_other_formulas": [{"formula": "SrZn5", "space_group": "Pnma", "share_of_atoms": 0.48, "formation_energy_eV_per_atom": -0.26, "structure_is_from": "the Materials Project"}, {"formula": "SrAu2Al2", "space_group": "I4/mmm", "share_of_atoms": 0.4, "formation_energy_eV_per_atom": -0.701, "structure_is_from": "OQMD"}, {"formula": "SrAuAl", "space_group": "P2_13", "share_of_atoms": 0.12, "formation_energy_eV_per_atom": -0.682, "structure_is_from": "Alexandria"}], "energy_above_that_mixture_meV_per_atom": 31}, "notes_on_the_results": {"notes": ["No lower state came from starting with parallel spins."]}, "run_times": {"relaxation_and_ground_state": ["The learned potential PET-MAD, first guess at the structure, which DFT may not use (5 atoms): 12 s on 4 vCPUs (AMD EPYC).", "Our DFT code, r²SCAN single point, 5 runs (5 atoms): from 9 s (120 k-points, spin-polarised) to 24 s (864 k-points) on 4 vCPUs (AMD EPYC), summing to 74 s.", "Our DFT code, r²SCAN relaxation (5 atoms, 432 k-points, 5 steps): 22 s on 4 vCPUs (AMD EPYC).", "Our DFT code, r²SCAN relaxation (5 atoms, 864 k-points, 4 steps): 12 s on 16 vCPUs (AMD EPYC).", "Our DFT code, r²SCAN single point with band energies (5 atoms, 480 k-points, bands at 327 k-points): 24 s on 4 vCPUs (AMD EPYC).", "Our DFT code, r²SCAN single point with density of states (5 atoms, 243 k-points, 1,944-point k-mesh for the density of states): 19 s on 4 vCPUs (AMD EPYC).", "Our DFT code, r²SCAN+SOC single point with density of states (5 atoms, 243 k-points, 1,944-point k-mesh for the density of states): 26 s on 16 vCPUs (AMD EPYC).", "Together these used 20 vCPU-minutes."]}}